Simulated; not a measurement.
{"formula": "Sr2V3O8", "space_group": "C2/m", "property": "phonon spectrum", "method": {"name": "harmonic phonons by finite displacements in r²SCAN+U", "program": "Our DFT code for the forces and phonopy 4.13 for the interpolation, with our own scripts for the force constants and sums", "known_error": "In our tests of r²SCAN, 11 of 136 crystals with a measured structure had an imaginary mode, and in 7 crystals whose lowest mode was at 20i to 73i cm⁻¹, VASP's lay within 9 cm⁻¹ of it."}, "notes": ["The force constants are from frozen waves at 6 distinct wavevectors, on a superlattice that is at least 9 Å across.", "The LO–TO splitting is from Born charges and ε∞ found by perturbation theory in our DFT code with PBEsol+U, on the crystal as relaxed in PBEsol+U, with a U of 2.4 eV on V, so the longitudinal modes and the highest frequency are less sure than the rest.", "The optical frequencies at Γ are without the shift of the longitudinal modes.", "The zone's boundary is listed only where a wave doubles the cell.", "The dispersion's lines are in the reciprocal axes of the conventional cell, and run from Γ up to the wave that doubles the primitive cell. A point with * is interpolated, which is least sure for the lowest branches, and can make a real mode imaginary. At ζ = 0 the longitudinal modes have their shift for that direction. On a superlattice under 10 Å across, a low mode with * can be off by half or more, as one was in our test of HfVGe.", "A negative frequency is an imaginary one.", "Wavevectors q are in the reciprocal axes of the conventional cell.", "The remaining notes are on the crystal's structure and ground state.", "r²SCAN+U can choose the wrong magnetic order, or give one to a crystal that really has none.", "A U can give moments to a compound with one d electron that really has none, as it does the metal SrVO₃, and VO₂, whose ions really pair."], "caution": "Some of these results are doubtful; see the notes after them.", "structure": {"cell": {"a": 11.706, "b": 6.298, "c": 4.934, "beta": 110.93}, "sites": [["Sr", "4i", 0.2774, 0, 0.8377], ["V", "2a", 0, 0, 0], ["V", "4h", 0, 0.2707, 0.5], ["O", "4i", 0.096, 0, 0.3867], ["O", "4i", 0.3999, 0, 0.5292], ["O", "8j", 0.0959, 0.2153, 0.8792]], "relaxed_in": "r²SCAN+U (U = 1 eV on V)", "starting_structure": "a guess, made by putting other elements into another crystal's structure, and relaxing or resizing it with learned potentials"}, "values": {"has_imaginary_modes": null, "highest_frequency_cm-1": 789, "optical_frequencies_at_gamma_cm-1": [116, 126, 141, 142, 142, 152, 170, 176, 181, 226, 226, 235, 270, 297, 297, 308, 341, 341, 341, 365, 398, 416, 427, 454, 489, 502, 531, 550, 556, 562, 608, 612, 633, 636, 678, 717], "highest_longitudinal_frequency_at_gamma_cm-1": 789, "frequencies_at_zone_boundary_cm-1": {"q = (0, 0, 1/2)": [-14, 102, 103, 104, 116, 125, 139, 152, 163, 165, 178, 212, 224, 238, 244, 286, 299, 305, 311, 326, 349, 349, 376, 377, 401, 415, 470, 492, 521, 540, 554, 574, 581, 618, 637, 648, 649, 722, 756], "q = (1, 0, 1/2)": [44, 83, 97, 100, 108, 119, 138, 139, 144, 175, 189, 211, 234, 234, 236, 282, 291, 295, 318, 322, 355, 356, 377, 384, 416, 420, 467, 488, 515, 518, 561, 579, 586, 599, 643, 649, 660, 717, 736], "q = (1/2, 1/2, 1/2)": [44, 86, 102, 108, 126, 127, 138, 149, 151, 178, 208, 216, 227, 247, 260, 270, 297, 298, 306, 328, 337, 355, 359, 368, 379, 446, 471, 474, 515, 524, 539, 578, 598, 609, 631, 642, 670, 710, 741], "q = (1/2, 1/2, 0)": [73, 83, 93, 106, 134, 136, 147, 154, 157, 173, 186, 188, 203, 227, 230, 254, 302, 314, 321, 335, 352, 359, 375, 391, 404, 448, 486, 500, 528, 537, 543, 576, 594, 613, 646, 650, 664, 669, 717], "q = (1, 0, 0)": [77, 79, 102, 109, 113, 116, 134, 164, 168, 172, 177, 199, 206, 235, 240, 278, 287, 293, 310, 337, 337, 347, 372, 395, 408, 426, 456, 493, 502, 533, 539, 550, 561, 625, 634, 637, 682, 719, 734]}, "dispersion_cm-1": {"(ζ, 0, 0)": {"ζ = 0": [0, 0, 0, 116, 127, 141, 142, 142, 152, 170, 176, 216, 226, 226, 256, 270, 297, 308, 312, 341, 341, 342, 365, 398, 417, 427, 454, 491, 502, 531, 555, 556, 562, 612, 633, 634, 678, 717, 724], "ζ = 1/2*": [36, 52, 96, 113, 117, 129, 131, 149, 158, 172, 174, 210, 218, 229, 256, 270, 295, 300, 309, 339, 340, 344, 370, 396, 413, 426, 456, 492, 502, 533, 542, 558, 561, 617, 633, 637, 680, 718, 730], "ζ = 1": [77, 79, 102, 109, 113, 116, 134, 164, 168, 172, 177, 199, 206, 235, 240, 278, 287, 293, 310, 337, 337, 347, 372, 395, 408, 426, 456, 493, 502, 533, 539, 550, 561, 625, 634, 637, 682, 719, 734]}, "(0, ζ, 0)": {"ζ = 0": [0, 0, 0, 116, 126, 141, 142, 143, 152, 170, 181, 224, 226, 226, 235, 297, 297, 298, 308, 341, 341, 365, 375, 398, 416, 427, 489, 502, 531, 550, 556, 562, 608, 612, 617, 636, 654, 678, 717], "ζ = 1/2*": [59, 86, 108, 114, 123, 134, 147, 151, 154, 170, 182, 203, 204, 226, 228, 255, 298, 315, 324, 334, 352, 360, 374, 392, 403, 446, 486, 498, 529, 541, 542, 583, 593, 618, 636, 657, 659, 665, 718], "ζ = 1": [77, 79, 102, 109, 113, 116, 134, 164, 168, 172, 177, 199, 206, 235, 240, 278, 287, 293, 310, 337, 337, 347, 372, 395, 408, 426, 456, 493, 502, 533, 539, 550, 561, 625, 634, 637, 682, 719, 734]}, "(0, 0, ζ)": {"ζ = 0": [0, 0, 0, 116, 126, 141, 142, 142, 152, 173, 176, 194, 226, 226, 270, 295, 297, 308, 315, 341, 341, 356, 365, 398, 427, 435, 454, 489, 502, 531, 556, 562, 589, 612, 630, 633, 678, 717, 785], "ζ = 1/4*": [52, 62, 90, 98, 116, 136, 144, 145, 150, 172, 190, 191, 216, 236, 254, 290, 302, 305, 313, 319, 354, 360, 370, 381, 417, 418, 467, 493, 505, 526, 565, 568, 586, 614, 621, 644, 677, 722, 770], "ζ = 1/2": [-14, 102, 103, 104, 116, 125, 139, 152, 163, 165, 178, 212, 224, 238, 244, 286, 299, 305, 311, 326, 349, 349, 376, 377, 401, 415, 470, 492, 521, 540, 554, 574, 581, 618, 637, 648, 649, 722, 756]}}, "density_of_states": {"bin_width_cm-1": 40, "percent_of_modes": [0, 3, 8, 10, 7, 7, 4, 8, 7, 7, 3, 2, 6, 5, 5, 5, 5, 3, 2, 0], "percent_imaginary": "<0.1"}, "mean_frequency_cm-1": null, "zero_point_energy_meV_per_atom": null, "vibrational_entropy_J_per_K_mol_atoms": null, "isochoric_heat_capacity_J_per_K_mol_atoms": null}, "ground_state": {"method": "r²SCAN+U", "program": "our DFT code", "energy_above_hull_meV_per_atom": 71, "magnetic_order": "ferromagnetic", "kind_of_order_is_decided_in_this_method": false}, "notes_on_the_results": {"notes": ["It isn't settled whether any mode is imaginary. The lowest calculated mode is 14i cm⁻¹ at q = (0, 0, 1/2). That mode's stiffness is within the calculation's noise of zero. It has 69% of its kinetic energy on O and 28% on V. O moves furthest.", "The sums over the modes don't count as values, since they need every mode to be real, which is in doubt. With every imaginary mode taken as a real one of the same size, the sums over the zone give a mean frequency of 355 cm⁻¹, a zero-point energy of 65.9 meV per atom, and at 298 K an entropy of 19.7 and a heat capacity of 19.1 J/(K·mol of atoms). The lowest gap in the spectrum runs from 448 to 454 cm⁻¹.", "The forces are those of its calculated ferromagnetic order at 0 K.", "The remaining notes are on the crystal's structure and ground state.", "The magnetic order is undecided, since the lowest states are too close to rank with confidence.", "The gap depends on the order: in r²SCAN+U and on the same k-points, another state, with opposed spins and no net moment, has a gap that is 0.06 eV wider."]}, "run_times": {"this_property": ["Our DFT code, r²SCAN+U single point, 106 runs (spin-polarised): from 14 s (13 atoms, 192 k-points) to 1.9 min (26 atoms, 96 k-points) on 16 vCPUs (AMD EPYC), summing to 1.7 h.", "Our DFT code, PBEsol+U single point, 4 runs (13 atoms, spin-polarised): from 8 s (32 k-points, light settings) to 11 s (60 k-points) on 4 vCPUs (AMD EPYC), summing to 37 s.", "Our DFT code, PBEsol+U single point (13 atoms, 240 k-points, spin-polarised): 12 s on 16 vCPUs (AMD EPYC).", "Our DFT code, PBEsol+U search for the lowest filling of the orbitals, 2 runs (13 atoms, 16 k-points, spin-polarised, light settings): 5 to 28 s each on 4 vCPUs (AMD EPYC).", "Our DFT code, PBEsol+U relaxation (13 atoms, 60 k-points, spin-polarised, 7 steps): 9 s on 16 vCPUs (AMD EPYC).", "Our DFT code, PBEsol+U single point with band energies, 3 runs (13 atoms, 240 k-points, spin-polarised): from 10 s (bands at 20 k-points) to 18 s (bands at 41 k-points) on 16 vCPUs (AMD EPYC), summing to 46 s.", "Our DFT code, PBEsol+U DFPT permittivity and Born charges with their ground state (13 atoms, 135 k-points, 240-point k-mesh for the field's response in a reduced basis, 840-point k-mesh for the sum of the electric susceptibility, spin-polarised): 8.1 min on 16 vCPUs (AMD EPYC).", "phonopy, phonon spectrum and thermal properties from given force constants (13 atoms): 8 s on 4 vCPUs (AMD EPYC).", "phonopy, phonon density of states from given force constants (13 atoms): 5 s on 4 vCPUs (AMD EPYC).", "phonopy, phonon dispersion from given force constants (13 atoms): 2 s on 4 vCPUs (AMD EPYC).", "Together these used 30 vCPU-hours."]}}